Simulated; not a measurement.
{"formula": "CaWO4", "space_group": "I4_1/a", "property": "shifts of the vibrations at Γ with pressure", "method": {"name": "harmonic modes at Γ, from force constants by perturbation theory in r²SCAN, in cells with 2% less and more volume, with the shape and atoms relaxed", "program": "The DFT code, with our own scripts for the modes and their slopes", "known_error": "In our tests on 14 insulators without moments, half of 62 measured slopes, all under 10 cm⁻¹ per GPa, were met within 0.4, and nine in ten within 1.1."}, "notes": ["A Grüneisen parameter is −d ln ν/d ln V, and a slope is that times the frequency over the bulk modulus, both at zero pressure and 0 K.", "In our tests, two codes' Grüneisen parameters differed by up to 0.15 for lines above 170 cm⁻¹, and mostly by up to 0.4 for those from 90 to 150, and none under 90 was compared. For a line near 90 cm⁻¹ that pressure softens fast, they were −5.9 and −4.4.", "Polar modes are taken at their transverse frequencies.", "The values leave out spin–orbit coupling.", "The remaining notes are on the crystal's structure and ground state.", "In a wide-gap oxide of Ti, V, Nb, Ta, Mo or W, the gap in r²SCAN is typically 0 to 15% below the measured edge of absorption, by our tests."], "values": {"highest_mode_slope_cm-1_per_GPa": 2.6, "highest_mode_gruneisen_parameter": 0.24, "least_gruneisen_parameter_of_modes_from_50_cm-1": -0.3, "modes": [{"frequency_cm-1": 85, "symmetry": "Bg", "allowed_in": "Raman", "gruneisen_parameter": -0.3, "slope_cm-1_per_GPa": -0.3, "kinetic_energy_and_motion": "W 84%; shifts WO₄ groups"}, {"frequency_cm-1": 119, "symmetry": "Eg", "allowed_in": "Raman", "gruneisen_parameter": 1.4, "slope_cm-1_per_GPa": 2.0, "kinetic_energy_and_motion": "W 81%, O 17%; shifts WO₄ groups"}, {"frequency_cm-1": 144, "symmetry": "Eu", "allowed_in": "infrared", "gruneisen_parameter": -0.3, "slope_cm-1_per_GPa": -0.5, "kinetic_energy_and_motion": "O 95%; turns WO₄ groups"}, {"frequency_cm-1": 177, "symmetry": "Au", "allowed_in": "infrared", "gruneisen_parameter": 1.42, "slope_cm-1_per_GPa": 3.0, "kinetic_energy_and_motion": "Ca 61%, W 23%, O 15%"}, {"frequency_cm-1": 195, "symmetry": "Eg", "allowed_in": "Raman", "gruneisen_parameter": 2.31, "slope_cm-1_per_GPa": 5.3, "kinetic_energy_and_motion": "Ca 94%"}, {"frequency_cm-1": 201, "symmetry": "Eu", "allowed_in": "infrared", "gruneisen_parameter": 2.52, "slope_cm-1_per_GPa": 6.0, "kinetic_energy_and_motion": "Ca 83%"}, {"frequency_cm-1": 216, "symmetry": "Ag", "allowed_in": "Raman", "gruneisen_parameter": 1.62, "slope_cm-1_per_GPa": 4.2, "kinetic_energy_and_motion": "O 100%; turns WO₄ groups"}, {"frequency_cm-1": 223, "symmetry": "Bg", "allowed_in": "Raman", "gruneisen_parameter": 2.54, "slope_cm-1_per_GPa": 6.7, "kinetic_energy_and_motion": "Ca 94%"}, {"frequency_cm-1": 240, "symmetry": "Au", "allowed_in": "infrared", "gruneisen_parameter": 0.51, "slope_cm-1_per_GPa": 1.4, "kinetic_energy_and_motion": "O 75%, Ca 24%; bends WO₄ groups"}, {"frequency_cm-1": 271, "symmetry": "Bu", "allowed_in": "neither Raman nor infrared", "gruneisen_parameter": 0.43, "slope_cm-1_per_GPa": 1.4, "kinetic_energy_and_motion": "O 100%; turns WO₄ groups"}, {"frequency_cm-1": 277, "symmetry": "Eg", "allowed_in": "Raman", "gruneisen_parameter": 2.19, "slope_cm-1_per_GPa": 7.2, "kinetic_energy_and_motion": "O 93%; turns WO₄ groups"}, {"frequency_cm-1": 306, "symmetry": "Eu", "allowed_in": "infrared", "gruneisen_parameter": 1.21, "slope_cm-1_per_GPa": 4.4, "kinetic_energy_and_motion": "O 90%; bends WO₄ groups"}, {"frequency_cm-1": 333, "symmetry": "Ag", "allowed_in": "Raman", "gruneisen_parameter": 0.64, "slope_cm-1_per_GPa": 2.5, "kinetic_energy_and_motion": "O 100%; bends WO₄ groups"}, {"frequency_cm-1": 333, "symmetry": "Bg", "allowed_in": "Raman", "gruneisen_parameter": 1.02, "slope_cm-1_per_GPa": 4.0, "kinetic_energy_and_motion": "O 96%; bends WO₄ groups"}, {"frequency_cm-1": 403, "symmetry": "Bg", "allowed_in": "Raman", "gruneisen_parameter": 0.8, "slope_cm-1_per_GPa": 3.8, "kinetic_energy_and_motion": "O 97%; bends WO₄ groups"}, {"frequency_cm-1": 406, "symmetry": "Eg", "allowed_in": "Raman", "gruneisen_parameter": 0.95, "slope_cm-1_per_GPa": 4.6, "kinetic_energy_and_motion": "O 96%; bends WO₄ groups"}, {"frequency_cm-1": 436, "symmetry": "Au", "allowed_in": "infrared", "gruneisen_parameter": 0.96, "slope_cm-1_per_GPa": 5.0, "kinetic_energy_and_motion": "O 97%; bends WO₄ groups"}, {"frequency_cm-1": 441, "symmetry": "Bu", "allowed_in": "neither Raman nor infrared", "gruneisen_parameter": 1.22, "slope_cm-1_per_GPa": 6.4, "kinetic_energy_and_motion": "O 100%; bends WO₄ groups"}, {"frequency_cm-1": 785, "symmetry": "Au", "allowed_in": "infrared", "gruneisen_parameter": 0.24, "slope_cm-1_per_GPa": 2.2, "kinetic_energy_and_motion": "O 90%; stretches W–O antisymmetrically"}, {"frequency_cm-1": 794, "symmetry": "Eu", "allowed_in": "infrared", "gruneisen_parameter": 0.24, "slope_cm-1_per_GPa": 2.3, "kinetic_energy_and_motion": "O 87%; stretches W–O antisymmetrically"}, {"frequency_cm-1": 799, "symmetry": "Eg", "allowed_in": "Raman", "gruneisen_parameter": 0.35, "slope_cm-1_per_GPa": 3.3, "kinetic_energy_and_motion": "O 89%; stretches W–O antisymmetrically"}, {"frequency_cm-1": 840, "symmetry": "Bg", "allowed_in": "Raman", "gruneisen_parameter": 0.24, "slope_cm-1_per_GPa": 2.4, "kinetic_energy_and_motion": "O 87%; stretches W–O antisymmetrically"}, {"frequency_cm-1": 920, "symmetry": "Ag", "allowed_in": "Raman", "gruneisen_parameter": 0.18, "slope_cm-1_per_GPa": 1.9, "kinetic_energy_and_motion": "O 100%; stretches W–O symmetrically"}, {"frequency_cm-1": 925, "symmetry": "Bu", "allowed_in": "neither Raman nor infrared", "gruneisen_parameter": 0.24, "slope_cm-1_per_GPa": 2.6, "kinetic_energy_and_motion": "O 100%; stretches W–O symmetrically"}], "bulk_modulus_GPa": 84, "percent_change_of_axes_for_1_percent_of_volume": {"a": 0.3, "c": 0.4}}, "measured": ["The measured highest Raman-active phonon that isn't an LO mode is 910 cm⁻¹, by Raman scattering, on a single crystal (Frank et al., Crystals, 2019).", "A measured frequency includes anharmonicity, which a harmonic one leaves out, and a mode that the measurement doesn't see can lie higher.", "Measured: bulk modulus 77.28 GPa (tetragonal, 295 K, Hill average of measured adiabatic single-crystal elastic constants).", "Measured: bulk modulus 78 GPa.", "Measured: bulk modulus 76.5 GPa (scheelite, single crystal, 298 K, adiabatic)."], "structure": {"origin_choice": 2, "cell": {"a": 5.243, "c": 11.342}, "sites": [["Ca", "4a", 0, 0.25, 0.125], ["W", "4b", 0, 0.25, 0.625], ["O", "16f", 0.1533, 0.0086, 0.711]], "relaxed_in": "r²SCAN", "starting_structure": "a measured one from the Crystallography Open Database"}, "ground_state": {"method": "r²SCAN", "program": "dft", "energy_above_hull_meV_per_atom": 0, "magnetic_order": "none"}, "notes_on_the_results": {"notes": ["This crystal's measured slopes, matched by symmetry and frequency, are as quoted by Manjón et al. (arXiv:cond-mat/0605647). A measured slope is often that of a straight line over several GPa, which can differ much from the slope at zero pressure, and from one experiment to another.", "A separate calculation of its harmonic spectrum, by frozen waves, found no imaginary mode at its own wavevectors.", "The remaining notes are on the crystal's structure and ground state.", "An estimate puts this formula's other structure higher. It rests on a stored DFT result in the DFT code's r²SCAN+rVV10, shifted by a fit to the scale of the DFT code's r²SCAN. Only the shift depends on a structure that a learned potential relaxed."]}, "run_times": {"this_property": ["r²SCAN relaxation in a fixed cell, 5 runs (12 atoms, 245 k-points): from 6 s (1 step) to 9 s (4 steps) on 16 vCPUs (AMD EPYC), summing to 40 s.", "r²SCAN DFPT Γ-point phonons with their ground state, 3 runs (12 atoms, 75 k-points): 14 to 16 s each on 16 vCPUs (AMD EPYC), summing to 44 s.", "Together these used 22 vCPU-minutes."]}}